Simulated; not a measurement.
{"formula": "Y12ScIn3", "space_group": "P4/mmm", "property": "plasma frequency and Fermi velocity", "method": {"name": "r²SCAN", "program": "The DFT code and BoltzTraP2 26.3.1", "known_error": "In our tests on 28 metals, its plasma frequencies missed the measured ones by 13% in the median and were mostly too high, most of all in the magnets Fe and FeSn, at 1.7 and 2.6 times the measured."}, "notes": ["BoltzTraP2 interpolated the bands from 330 irreducible k-points. The sums over the Fermi surface are at 300 K, without spin–orbit coupling. The plasma frequency is Drude's, unscreened. All electrons are taken to have one mean free path λ, which isn't calculated. Correlations that make electrons heavier are left out.", "These are the figures of the magnetic order that is given, and can change much with that order."], "caution": "The crystal's structure or ground state is in some doubt; see the notes after the results.", "values": {"plasma_frequency_eV": 1.82, "rms_fermi_velocity_1e5_m_per_s": 2.2, "resistivity_times_mean_free_path_1e-16_ohm_m2": 36.3, "lowest_plasma_frequency_eV": 1.44, "highest_plasma_frequency_eV": 1.98, "resistivity_times_mean_free_path_along_best_axis_1e-16_ohm_m2": 30.1, "resistivity_times_mean_free_path_along_worst_axis_1e-16_ohm_m2": 61.0, "spin_polarisation_of_current_percent": 29}, "structure": {"cell": {"a": 4.882, "c": 19.891}, "sites": [["Y", "1a", 0, 0, 0], ["Y", "1b", 0, 0, 0.5], ["Y", "2g", 0, 0, 0.2554], ["Y", "4i", 0, 0.5, 0.1307], ["Y", "4i", 0, 0.5, 0.3775], ["Sc", "1c", 0.5, 0.5, 0], ["In", "1d", 0.5, 0.5, 0.5], ["In", "2h", 0.5, 0.5, 0.2551]], "relaxed_in": "r²SCAN", "starting_structure": "a calculated one from the Alexandria database"}, "ground_state": {"method": "r²SCAN", "program": "dft", "energy_above_hull_meV_per_atom": 54, "magnetic_order": "ferromagnetic"}, "notes_on_the_results": {"notes": ["The plasma frequency is 1.98 eV in the ab plane and 1.44 along c, with a root mean square of 1.82.", "The resistivity times λ is 30.1 × 10⁻¹⁶ Ω m² in the ab plane and 61.0 along c, with a harmonic mean of 36.3.", "The mean plasma frequency is 1.46 eV for the majority spin and 1.08 eV for the minority spin, which add in squares. In these sums the two spins have 0.49 and 0.29 states per eV and atom, with root-mean-square velocities of 2.22 and 2.15 × 10⁵ m/s. With one relaxation time, the current's spin polarisation is 29%, in favour of the majority spin.", "The remaining notes are on the crystal's structure and ground state.", "DFT often gives a metal weak moments that the real one lacks, so this one's may not be real."]}, "run_times": {"this_property": ["r²SCAN single point with band energies, 7 runs (16 atoms, 512 k-points, spin-polarised): from 64 s (bands at 63 k-points) to 2.0 min (bands at 320 k-points) on 16 vCPUs (AMD EPYC), summing to 11 min.", "BoltzTraP2, band interpolation and Boltzmann transport, 4 runs (16 atoms, 25 bands): from 5 s (128 irreducible k-points) to 7 s (330 irreducible k-points) on 4 vCPUs (Intel Xeon), summing to 24 s.", "Together these used 2.9 vCPU-hours."]}}